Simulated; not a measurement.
{"material": "amorphous La₀.₈Nb₀.₂O₁.₇ on GaN", "family": "amorphous insulators on GaN and silicon carbide", "design": {"channel": "GaN", "host": "La", "guest": "Nb", "share": 0.2, "nitrogen": 0}, "what": "one periodic stack of amorphous La₀.₈Nb₀.₂O₁.₇ and GaN(0001), with two interfaces", "formula": "Ga120La29Nb7H18N120O70", "method": "Quenched from the melt with the learned potential PET-MAD, and partly relaxed in r²SCAN with the channel's inner planes held. The barriers use this stack's line-up, HSE06 edges for the channel, and dielectric-dependent PBE0 edges for the vibrating glass. The channel is two mirrored halves, whose backs are capped with hydrogen and face each other across a gap.", "check_against_measurements": {"summary": "Barriers for holes were compared with 18 photoemission values from three groups, mostly of simple oxides on GaN. A change of insulator within one group's values was 0.63 eV off, against 1.03 eV for predicting no change, but among the metal oxides alone it was hardly better than predicting no change. Barriers for electrons failed the same check (1.6 eV off, no better than no change), and oxynitrides, the interface's own dipole and the other properties are unchecked.", "properties": {"barrier for holes": {"bar": "missed, with an error in a change of 0.63 eV, where 0.5 was allowed and predicting no change gives 1.03", "least_change_taken_as_resolved": "0.65 eV"}}, "failed": {"barrier for electrons": "an error in a change of 1.63 eV, against a bar of 0.50 and 1.60 for predicting no change"}}, "known_limit": "Against 12 measured cases on GaN and SiC, ten of this method's conduction edges were within about 0.8 eV, as often high as low. MgO's was about 3 eV too low, and that of an oxide of Al and Ti 1.5 eV too high. So a change in the barrier for electrons between insulators was no better than predicting none.", "caveats": ["By our own rule, a cell is partly crystallised if its cations' strongest Bragg peak is over half a perfect crystal's. Glassy ones have 0.15 to 0.4 of it, and some lie between.", "The hybrid's gaps of these glasses can miss those of real films by about 2 eV either way. Silica's is 9.9 eV against a measured 8.9 (Afanas'ev and Stesmans, 2000), and MgO's barriers on GaN are 2.3 eV for holes and 0.1 for electrons, against a measured 1.2 and 2.8 (Supardan and colleagues, 2019)."], "against_photoemission": "This very pair wasn't compared. In the check's La₂O₃ on GaN, the barrier for holes is 0.97 eV below one group's measured value. This design may miss by another amount.", "quench_ps": 13.8, "partly_crystallised": false, "strongest_bragg_peak_of_the_cations": 0.374, "barriers_ev": {"electrons": 1.44, "holes": 0.833}, "r2scan_gap_at_one_k_point_ev": 2.42, "largest_force_left_ev_angstrom": 0.326, "structure_from_learned_potential": {"lattice_angstrom": [[9.567, 5.524, 0.0], [-9.567, 5.524, 0.0], [0.0, 0.0, 47.912]], "sites_fractional": [["Ga", 0.002, 0.5005, 0.5883], ["Ga", 0.1707, 0.8356, 0.5776], ["Ga", 0.0033, 0.996, 0.5855], ["Ga", 0.1579, 0.3195, 0.5855], ["Ga", 0.3356, 0.6742, 0.5885], ["Ga", 0.3364, 0.1658, 0.5888], ["Ga", 0.4946, 0.5011, 0.5858], ["Ga", 0.6663, 0.8275, 0.5864], ["Ga", 0.5197, 0.0047, 0.5894], ["Ga", 0.6699, 0.3368, 0.5858], ["Ga", 0.8333, 0.6624, 0.5835], ["Ga", 0.8302, 0.1617, 0.5767], ["N", 0.1672, 0.6656, 0.5726], ["N", 0.3448, 0.0011, 0.5746], ["N", 0.1695, 0.16, 0.572], ["N", 0.3231, 0.4986, 0.5736], ["N", 0.5035, 0.8334, 0.5733], ["N", 0.4997, 0.3334, 0.5733], ["N", 0.6652, 0.6634, 0.5716], ["N", 0.8345, 0.9951, 0.5724], ["N", 0.6672, 0.1701, 0.5705], ["N", 0.8383, 0.4985, 0.5719], ["N", 0.0015, 0.8312, 0.5704], ["N", 0.9978, 0.3322, 0.5718], ["Ga", 0.1669, 0.6641, 0.5311], ["Ga", 0.3377, 0.0033, 0.5317], ["Ga", 0.1678, 0.166, 0.5316], ["Ga", 0.3322, 0.5004, 0.5323], ["Ga", 0.5001, 0.8333, 0.5323], ["Ga", 0.4998, 0.3337, 0.5322], ["Ga", 0.6656, 0.6657, 0.5312], ["Ga", 0.8332, 0.9968, 0.5305], ["Ga", 0.6644, 0.1672, 0.5302], ["Ga", 0.8341, 0.4992, 0.5315], ["Ga", 0.9987, 0.8329, 0.5299], ["Ga", 0.0019, 0.3356, 0.5307], ["N", 0.0, 0.5, 0.518], ["N", 0.1667, 0.8333, 0.518], ["N", 0.0, 0.0, 0.518], ["N", 0.1667, 0.3333, 0.518], ["N", 0.3333, 0.6667, 0.518], ["N", 0.3333, 0.1667, 0.518], ["N", 0.5, 0.5, 0.518], ["N", 0.6667, 0.8333, 0.518], ["N", 0.5, 0.0, 0.518], ["N", 0.6667, 0.3333, 0.518], ["N", 0.8333, 0.6667, 0.518], ["N", 0.8333, 0.1667, 0.518], ["Ga", 0.0, 0.5, 0.4772], ["Ga", 0.1667, 0.8333, 0.4772], ["Ga", 0.0, 0.0, 0.4772], ["Ga", 0.1667, 0.3333, 0.4772], ["Ga", 0.3333, 0.6667, 0.4772], ["Ga", 0.3333, 0.1667, 0.4772], ["Ga", 0.5, 0.5, 0.4772], ["Ga", 0.6667, 0.8333, 0.4772], ["Ga", 0.5, 0.0, 0.4772], ["Ga", 0.6667, 0.3333, 0.4772], ["Ga", 0.8333, 0.6667, 0.4772], ["Ga", 0.8333, 0.1667, 0.4772], ["N", 0.1667, 0.6667, 0.4638], ["N", 0.3333, 1.0, 0.4638], ["N", 0.1667, 0.1667, 0.4638], ["N", 0.3333, 0.5, 0.4638], ["N", 0.5, 0.8333, 0.4638], ["N", 0.5, 0.3333, 0.4638], ["N", 0.6667, 0.6667, 0.4638], ["N", 0.8333, 1.0, 0.4638], ["N", 0.6667, 0.1667, 0.4638], ["N", 0.8333, 0.5, 0.4638], ["N", 0.0, 0.8333, 0.4638], ["N", 1.0, 0.3333, 0.4638], ["Ga", 0.1667, 0.6667, 0.423], ["Ga", 0.3333, 1.0, 0.423], ["Ga", 0.1667, 0.1667, 0.423], ["Ga", 0.3333, 0.5, 0.423], ["Ga", 0.5, 0.8333, 0.423], ["Ga", 0.5, 0.3333, 0.423], ["Ga", 0.6667, 0.6667, 0.423], ["Ga", 0.8333, 1.0, 0.423], ["Ga", 0.6667, 0.1667, 0.423], ["Ga", 0.8333, 0.5, 0.423], ["Ga", 0.0, 0.8333, 0.423], ["Ga", 1.0, 0.3333, 0.423], ["N", 0.0, 0.5, 0.4096], ["N", 0.1667, 0.8333, 0.4096], ["N", 0.0, 0.0, 0.4096], ["N", 0.1667, 0.3333, 0.4096], ["N", 0.3333, 0.6667, 0.4096], ["N", 0.3333, 0.1667, 0.4096], ["N", 0.5, 0.5, 0.4096], ["N", 0.6667, 0.8333, 0.4096], ["N", 0.5, 0.0, 0.4096], ["N", 0.6667, 0.3333, 0.4096], ["N", 0.8333, 0.6667, 0.4096], ["N", 0.8333, 0.1667, 0.4096], ["Ga", 0.0, 0.5, 0.3688], ["Ga", 0.1667, 0.8333, 0.3688], ["Ga", 0.0, 0.0, 0.3688], ["Ga", 0.1667, 0.3333, 0.3688], ["Ga", 0.3333, 0.6667, 0.3688], ["Ga", 0.3333, 0.1667, 0.3688], ["Ga", 0.5, 0.5, 0.3688], ["Ga", 0.6667, 0.8333, 0.3688], ["Ga", 0.5, 0.0, 0.3688], ["Ga", 0.6667, 0.3333, 0.3688], ["Ga", 0.8333, 0.6667, 0.3688], ["Ga", 0.8333, 0.1667, 0.3688], ["N", 0.1667, 0.6667, 0.3554], ["N", 0.3333, 1.0, 0.3554], ["N", 0.1667, 0.1667, 0.3554], ["N", 0.3333, 0.5, 0.3554], ["N", 0.5, 0.8333, 0.3554], ["N", 0.5, 0.3333, 0.3554], ["N", 0.6667, 0.6667, 0.3554], ["N", 0.8333, 1.0, 0.3554], ["N", 0.6667, 0.1667, 0.3554], ["N", 0.8333, 0.5, 0.3554], ["N", 0.0, 0.8333, 0.3554], ["N", 1.0, 0.3333, 0.3554], ["H", 0.3333, 1.0, 0.3341], ["H", 0.1667, 0.1667, 0.3341], ["H", 0.3333, 0.5, 0.3341], ["H", 0.5, 0.8333, 0.3341], ["H", 0.6667, 0.6667, 0.3341], ["H", 0.6667, 0.1667, 0.3341], ["H", 0.8333, 0.5, 0.3341], ["H", 0.0, 0.8333, 0.3341], ["H", 1.0, 0.3333, 0.3341], ["Ga", 0.0022, 0.4973, 0.9993], ["Ga", 0.1651, 0.828, 0.0], ["Ga", 0.0112, 0.0027, 0.9992], ["Ga", 0.1667, 0.3355, 0.0001], ["Ga", 0.3281, 0.6615, 0.9996], ["Ga", 0.3393, 0.1787, 0.0002], ["Ga", 0.5019, 0.5027, 0.9996], ["Ga", 0.6754, 0.8389, 0.9989], ["Ga", 0.4983, 0.9984, 0.9978], ["Ga", 0.6651, 0.3319, 0.0003], ["Ga", 0.8334, 0.6666, 0.0089], ["Ga", 0.8335, 0.1676, 0.9992], ["N", 0.1652, 0.6639, 0.0139], ["N", 0.332, 0.0026, 0.0115], ["N", 0.1708, 0.1714, 0.0134], ["N", 0.336, 0.5004, 0.0134], ["N", 0.5011, 0.8316, 0.0114], ["N", 0.5048, 0.3396, 0.0143], ["N", 0.6673, 0.6697, 0.0136], ["N", 0.8414, 0.0031, 0.0125], ["N", 0.6639, 0.1638, 0.0126], ["N", 0.8353, 0.499, 0.0131], ["N", 0.0019, 0.8333, 0.0142], ["N", 0.9983, 0.3322, 0.0137], ["Ga", 0.1666, 0.666, 0.0543], ["Ga", 0.334, 0.0009, 0.0534], ["Ga", 0.1675, 0.1678, 0.0542], ["Ga", 0.3334, 0.4999, 0.0541], ["Ga", 0.4999, 0.8332, 0.0532], ["Ga", 0.5004, 0.3341, 0.0546], ["Ga", 0.6642, 0.6671, 0.0552], ["Ga", 0.8347, 0.0008, 0.0536], ["Ga", 0.6661, 0.1654, 0.0537], ["Ga", 0.8339, 0.4974, 0.055], ["Ga", 0.0026, 0.8359, 0.0554], ["Ga", 0.9997, 0.3328, 0.0542], ["N", 0.0, 0.5, 0.0676], ["N", 0.1667, 0.8333, 0.0676], ["N", 0.0, 0.0, 0.0676], ["N", 0.1667, 0.3333, 0.0676], ["N", 0.3333, 0.6667, 0.0676], ["N", 0.3333, 0.1667, 0.0676], ["N", 0.5, 0.5, 0.0676], ["N", 0.6667, 0.8333, 0.0676], ["N", 0.5, 0.0, 0.0676], ["N", 0.6667, 0.3333, 0.0676], ["N", 0.8333, 0.6667, 0.0676], ["N", 0.8333, 0.1667, 0.0676], ["Ga", 0.0, 0.5, 0.1084], ["Ga", 0.1667, 0.8333, 0.1084], ["Ga", 0.0, 0.0, 0.1084], ["Ga", 0.1667, 0.3333, 0.1084], ["Ga", 0.3333, 0.6667, 0.1084], ["Ga", 0.3333, 0.1667, 0.1084], ["Ga", 0.5, 0.5, 0.1084], ["Ga", 0.6667, 0.8333, 0.1084], ["Ga", 0.5, 0.0, 0.1084], ["Ga", 0.6667, 0.3333, 0.1084], ["Ga", 0.8333, 0.6667, 0.1084], ["Ga", 0.8333, 0.1667, 0.1084], ["N", 0.1667, 0.6667, 0.1218], ["N", 0.3333, 1.0, 0.1218], ["N", 0.1667, 0.1667, 0.1218], ["N", 0.3333, 0.5, 0.1218], ["N", 0.5, 0.8333, 0.1218], ["N", 0.5, 0.3333, 0.1218], ["N", 0.6667, 0.6667, 0.1218], ["N", 0.8333, 1.0, 0.1218], ["N", 0.6667, 0.1667, 0.1218], ["N", 0.8333, 0.5, 0.1218], ["N", 0.0, 0.8333, 0.1218], ["N", 1.0, 0.3333, 0.1218], ["Ga", 0.1667, 0.6667, 0.1626], ["Ga", 0.3333, 1.0, 0.1626], ["Ga", 0.1667, 0.1667, 0.1626], ["Ga", 0.3333, 0.5, 0.1626], ["Ga", 0.5, 0.8333, 0.1626], ["Ga", 0.5, 0.3333, 0.1626], ["Ga", 0.6667, 0.6667, 0.1626], ["Ga", 0.8333, 1.0, 0.1626], ["Ga", 0.6667, 0.1667, 0.1626], ["Ga", 0.8333, 0.5, 0.1626], ["Ga", 0.0, 0.8333, 0.1626], ["Ga", 1.0, 0.3333, 0.1626], ["N", 0.0, 0.5, 0.176], ["N", 0.1667, 0.8333, 0.176], ["N", 0.0, 0.0, 0.176], ["N", 0.1667, 0.3333, 0.176], ["N", 0.3333, 0.6667, 0.176], ["N", 0.3333, 0.1667, 0.176], ["N", 0.5, 0.5, 0.176], ["N", 0.6667, 0.8333, 0.176], ["N", 0.5, 0.0, 0.176], ["N", 0.6667, 0.3333, 0.176], ["N", 0.8333, 0.6667, 0.176], ["N", 0.8333, 0.1667, 0.176], ["Ga", 0.0, 0.5, 0.2168], ["Ga", 0.1667, 0.8333, 0.2168], ["Ga", 0.0, 0.0, 0.2168], ["Ga", 0.1667, 0.3333, 0.2168], ["Ga", 0.3333, 0.6667, 0.2168], ["Ga", 0.3333, 0.1667, 0.2168], ["Ga", 0.5, 0.5, 0.2168], ["Ga", 0.6667, 0.8333, 0.2168], ["Ga", 0.5, 0.0, 0.2168], ["Ga", 0.6667, 0.3333, 0.2168], ["Ga", 0.8333, 0.6667, 0.2168], ["Ga", 0.8333, 0.1667, 0.2168], ["N", 0.1667, 0.6667, 0.2302], ["N", 0.3333, 1.0, 0.2302], ["N", 0.1667, 0.1667, 0.2302], ["N", 0.3333, 0.5, 0.2302], ["N", 0.5, 0.8333, 0.2302], ["N", 0.5, 0.3333, 0.2302], ["N", 0.6667, 0.6667, 0.2302], ["N", 0.8333, 1.0, 0.2302], ["N", 0.6667, 0.1667, 0.2302], ["N", 0.8333, 0.5, 0.2302], ["N", 0.0, 0.8333, 0.2302], ["N", 1.0, 0.3333, 0.2302], ["H", 0.3333, 1.0, 0.2515], ["H", 0.1667, 0.1667, 0.2515], ["H", 0.3333, 0.5, 0.2515], ["H", 0.5, 0.8333, 0.2515], ["H", 0.6667, 0.6667, 0.2515], ["H", 0.6667, 0.1667, 0.2515], ["H", 0.8333, 0.5, 0.2515], ["H", 0.0, 0.8333, 0.2515], ["H", 1.0, 0.3333, 0.2515], ["O", 0.2689, 0.3819, 0.8145], ["O", 0.1522, 0.8448, 0.9013], ["O", 0.1213, 0.5494, 0.7428], ["La", 0.5258, 0.3771, 0.6511], ["O", 0.8254, 0.6629, 0.7268], ["O", 0.9368, 0.3146, 0.7913], ["O", 0.3144, 0.3302, 0.6694], ["O", 0.3036, 0.6423, 0.9611], ["O", 0.9795, 0.5587, 0.6905], ["O", 0.8365, 0.6812, 0.8593], ["Nb", 0.6324, 0.0006, 0.8702], ["La", 0.5519, 0.8791, 0.6623], ["O", 0.7016, 0.6418, 0.6701], ["O", 0.841, 0.6698, 0.6211], ["La", 0.6502, 0.635, 0.8867], ["O", 0.4408, 0.4003, 0.9051], ["La", 0.4564, 0.648, 0.8183], ["La", 0.2525, 0.4703, 0.6464], ["O", 0.4079, 0.5968, 0.7652], ["O", 0.8649, 0.8387, 0.9082], ["O", 0.9926, 0.9504, 0.6226], ["O", 0.2162, 0.916, 0.7491], ["La", 0.218, 0.6902, 0.8754], ["O", 0.8244, 0.1644, 0.961], ["Nb", 0.0619, 0.4316, 0.7078], ["La", 0.1421, 0.1165, 0.6564], ["O", 0.7097, 0.4928, 0.9177], ["O", 0.0495, 0.002, 0.9618], ["O", 0.3714, 0.2215, 0.9616], ["La", 0.5171, 0.237, 0.8653], ["O", 0.9957, 0.4895, 0.9603], ["O", 0.2324, 0.1876, 0.7666], ["La", 0.8858, 0.4656, 0.7644], ["O", 0.1096, 0.4691, 0.8562], ["O", 0.352, 0.8681, 0.6828], ["La", 0.8925, 0.0878, 0.7103], ["O", 0.8607, 0.9591, 0.669], ["O", 0.0123, 0.3064, 0.6755], ["La", 0.6847, 0.0368, 0.7854], ["O", 0.1625, 0.1483, 0.8655], ["La", 0.7524, 0.2638, 0.927], ["O", 0.6958, 0.4075, 0.6887], ["La", 0.9569, 0.6697, 0.9336], ["O", 0.7379, 0.0721, 0.8362], ["Nb", 0.5252, 0.3742, 0.9374], ["O", 0.4731, 0.9748, 0.9589], ["La", 0.9071, 0.0424, 0.9355], ["O", 0.6832, 0.3604, 0.8267], ["O", 0.0585, 0.8958, 0.8219], ["Nb", 0.8339, 0.6076, 0.6919], ["O", 0.044, 0.5549, 0.9102], ["O", 0.1087, 0.3096, 0.7262], ["La", 0.2949, 0.0099, 0.9388], ["O", 0.694, 0.8467, 0.9604], ["O", 0.5458, 0.7896, 0.7107], ["La", 0.3509, 0.7654, 0.7298], ["O", 0.3321, 0.1584, 0.6268], ["O", 0.3034, 0.5886, 0.908], ["O", 0.1075, 0.2656, 0.6221], ["O", 0.3358, 0.7108, 0.6267], ["La", 0.501, 0.8014, 0.9377], ["La", 0.1756, 0.1407, 0.8171], ["La", 0.2481, 0.3827, 0.8754], ["O", 0.6937, 0.0167, 0.9083], ["O", 0.5246, 0.5127, 0.961], ["O", 0.4552, 0.8951, 0.7731], ["O", 0.0242, 0.4939, 0.6261], ["O", 0.3773, 0.1344, 0.8209], ["O", 0.2236, 0.5775, 0.688], ["La", 0.8243, 0.26, 0.6441], ["O", 0.5076, 0.2011, 0.9158], ["La", 0.8842, 0.3409, 0.8384], ["O", 0.9722, 0.7753, 0.6702], ["La", 0.6249, 0.2032, 0.7153], ["O", 0.6515, 0.229, 0.7643], ["O", 0.4028, 0.1811, 0.7195], ["La", 0.0228, 0.9019, 0.8731], ["O", 0.5746, 0.8078, 0.8679], ["Nb", 0.1427, 0.4786, 0.9362], ["O", 0.1438, 0.8058, 0.9621], ["O", 0.5002, 0.5193, 0.8509], ["La", 0.1539, 0.7193, 0.6588], ["La", 0.2347, 0.8426, 0.7993], ["O", 0.0958, 0.0472, 0.7092], ["O", 0.7025, 0.1069, 0.6819], ["La", 0.8321, 0.6864, 0.8123], ["Nb", 0.2304, 0.0794, 0.7357], ["O", 0.684, 0.3345, 0.6238], ["O", 0.4657, 0.5029, 0.6231], ["O", 0.6966, 0.5283, 0.7757], ["O", 0.6766, 0.7804, 0.7968], ["O", 0.7174, 0.2287, 0.8762], ["O", 0.4607, 0.9902, 0.8695], ["O", 0.0657, 0.3181, 0.9125], ["O", 0.3072, 0.7374, 0.8291], ["La", 0.6446, 0.7168, 0.7489], ["La", 0.5328, 0.312, 0.7896], ["O", 0.8699, 0.3225, 0.7226], ["O", 0.1572, 0.3569, 0.9624], ["O", 0.0056, 0.6364, 0.7968], ["O", 0.6846, 0.813, 0.6247], ["Nb", 0.8279, 0.802, 0.6452], ["La", 0.1853, 0.4026, 0.7714], ["O", 0.6645, 0.3445, 0.9622], ["O", 0.7753, 0.9766, 0.7492], ["O", 0.6187, 0.0384, 0.6226]]}, "structure_after_r2scan": {"lattice_angstrom": [[9.567, 5.524, 0.0], [-9.567, 5.524, 0.0], [0.0, 0.0, 47.912]], "sites_fractional": [["Ga", 0.0002, 0.4959, 0.5878], ["Ga", 0.1693, 0.8343, 0.5781], ["Ga", 0.9988, 0.9941, 0.5858], ["Ga", 0.1532, 0.3174, 0.5853], ["Ga", 0.3351, 0.6751, 0.5883], ["Ga", 0.3327, 0.164, 0.589], ["Ga", 0.4917, 0.4996, 0.586], ["Ga", 0.6681, 0.827, 0.5869], ["Ga", 0.5257, 0.0086, 0.5871], ["Ga", 0.6661, 0.3345, 0.5848], ["Ga", 0.8325, 0.6601, 0.5841], ["Ga", 0.8136, 0.1509, 0.5852], ["N", 0.1661, 0.6646, 0.5725], ["N", 0.3441, 0.0002, 0.5749], ["N", 0.1663, 0.1576, 0.5721], ["N", 0.3208, 0.4984, 0.5736], ["N", 0.5047, 0.8333, 0.5734], ["N", 0.495, 0.3324, 0.5732], ["N", 0.6642, 0.6613, 0.572], ["N", 0.8325, 0.9943, 0.5726], ["N", 0.6654, 0.1731, 0.5689], ["N", 0.8371, 0.4976, 0.5718], ["N", 0.0004, 0.8305, 0.5708], ["N", 0.9879, 0.3228, 0.5732], ["Ga", 0.1665, 0.6637, 0.5312], ["Ga", 0.3382, 0.0035, 0.5319], ["Ga", 0.1672, 0.1656, 0.5318], ["Ga", 0.3313, 0.4999, 0.5325], ["Ga", 0.5007, 0.8332, 0.5322], ["Ga", 0.4994, 0.3334, 0.5323], ["Ga", 0.6657, 0.6659, 0.5316], ["Ga", 0.833, 0.9993, 0.5317], ["Ga", 0.6668, 0.168, 0.53], ["Ga", 0.8341, 0.4991, 0.5316], ["Ga", 0.9983, 0.8332, 0.5303], ["Ga", 0.9974, 0.3316, 0.5322], ["N", 0.0, 0.5, 0.518], ["N", 0.1667, 0.8333, 0.518], ["N", 0.0, 0.0, 0.518], ["N", 0.1667, 0.3333, 0.518], ["N", 0.3333, 0.6667, 0.518], ["N", 0.3333, 0.1667, 0.518], ["N", 0.5, 0.5, 0.518], ["N", 0.6667, 0.8333, 0.518], ["N", 0.5, 0.0, 0.518], ["N", 0.6667, 0.3333, 0.518], ["N", 0.8333, 0.6667, 0.518], ["N", 0.8333, 0.1667, 0.518], ["Ga", 0.0, 0.5, 0.4772], ["Ga", 0.1667, 0.8333, 0.4772], ["Ga", 0.0, 0.0, 0.4772], ["Ga", 0.1667, 0.3333, 0.4772], ["Ga", 0.3333, 0.6667, 0.4772], ["Ga", 0.3333, 0.1667, 0.4772], ["Ga", 0.5, 0.5, 0.4772], ["Ga", 0.6667, 0.8333, 0.4772], ["Ga", 0.5, 0.0, 0.4772], ["Ga", 0.6667, 0.3333, 0.4772], ["Ga", 0.8333, 0.6667, 0.4772], ["Ga", 0.8333, 0.1667, 0.4772], ["N", 0.1667, 0.6667, 0.4638], ["N", 0.3333, 1.0, 0.4638], ["N", 0.1667, 0.1667, 0.4638], ["N", 0.3333, 0.5, 0.4638], ["N", 0.5, 0.8333, 0.4638], ["N", 0.5, 0.3333, 0.4638], ["N", 0.6667, 0.6667, 0.4638], ["N", 0.8333, 1.0, 0.4638], ["N", 0.6667, 0.1667, 0.4638], ["N", 0.8333, 0.5, 0.4638], ["N", 0.0, 0.8333, 0.4638], ["N", 1.0, 0.3333, 0.4638], ["Ga", 0.1667, 0.6667, 0.423], ["Ga", 0.3333, 1.0, 0.423], ["Ga", 0.1667, 0.1667, 0.423], ["Ga", 0.3333, 0.5, 0.423], ["Ga", 0.5, 0.8333, 0.423], ["Ga", 0.5, 0.3333, 0.423], ["Ga", 0.6667, 0.6667, 0.423], ["Ga", 0.8333, 1.0, 0.423], ["Ga", 0.6667, 0.1667, 0.423], ["Ga", 0.8333, 0.5, 0.423], ["Ga", 0.0, 0.8333, 0.423], ["Ga", 1.0, 0.3333, 0.423], ["N", 0.0, 0.5, 0.4096], ["N", 0.1667, 0.8333, 0.4096], ["N", 0.0, 0.0, 0.4096], ["N", 0.1667, 0.3333, 0.4096], ["N", 0.3333, 0.6667, 0.4096], ["N", 0.3333, 0.1667, 0.4096], ["N", 0.5, 0.5, 0.4096], ["N", 0.6667, 0.8333, 0.4096], ["N", 0.5, 0.0, 0.4096], ["N", 0.6667, 0.3333, 0.4096], ["N", 0.8333, 0.6667, 0.4096], ["N", 0.8333, 0.1667, 0.4096], ["Ga", 0.0, 0.5, 0.3688], ["Ga", 0.1667, 0.8333, 0.3688], ["Ga", 0.0, 0.0, 0.3688], ["Ga", 0.1667, 0.3333, 0.3688], ["Ga", 0.3333, 0.6667, 0.3688], ["Ga", 0.3333, 0.1667, 0.3688], ["Ga", 0.5, 0.5, 0.3688], ["Ga", 0.6667, 0.8333, 0.3688], ["Ga", 0.5, 0.0, 0.3688], ["Ga", 0.6667, 0.3333, 0.3688], ["Ga", 0.8333, 0.6667, 0.3688], ["Ga", 0.8333, 0.1667, 0.3688], ["N", 0.1667, 0.6667, 0.3554], ["N", 0.3333, 1.0, 0.3554], ["N", 0.1667, 0.1667, 0.3554], ["N", 0.3333, 0.5, 0.3554], ["N", 0.5, 0.8333, 0.3554], ["N", 0.5, 0.3333, 0.3554], ["N", 0.6667, 0.6667, 0.3554], ["N", 0.8333, 1.0, 0.3554], ["N", 0.6667, 0.1667, 0.3554], ["N", 0.8333, 0.5, 0.3554], ["N", 0.0, 0.8333, 0.3554], ["N", 1.0, 0.3333, 0.3554], ["H", 0.3333, 1.0, 0.3341], ["H", 0.1667, 0.1667, 0.3341], ["H", 0.3333, 0.5, 0.3341], ["H", 0.5, 0.8333, 0.3341], ["H", 0.6667, 0.6667, 0.3341], ["H", 0.6667, 0.1667, 0.3341], ["H", 0.8333, 0.5, 0.3341], ["H", 0.0, 0.8333, 0.3341], ["H", 1.0, 0.3333, 0.3341], ["Ga", 0.0024, 0.5, 0.9993], ["Ga", 0.1678, 0.8327, 0.9994], ["Ga", 0.0084, 0.004, 0.9991], ["Ga", 0.1671, 0.3381, 0.9998], ["Ga", 0.33, 0.6651, 0.9993], ["Ga", 0.3389, 0.1793, 0.9993], ["Ga", 0.5011, 0.5037, 0.9996], ["Ga", 0.6751, 0.8411, 0.9988], ["Ga", 0.4991, 0.0008, 0.998], ["Ga", 0.6658, 0.3346, 0.0001], ["Ga", 0.8334, 0.6681, 0.0086], ["Ga", 0.8344, 0.1705, 0.9993], ["N", 0.1664, 0.6673, 0.0137], ["N", 0.3335, 0.0054, 0.012], ["N", 0.171, 0.1731, 0.0131], ["N", 0.3362, 0.503, 0.0135], ["N", 0.5017, 0.8343, 0.0119], ["N", 0.5042, 0.3404, 0.0142], ["N", 0.6673, 0.671, 0.0137], ["N", 0.8404, 0.0052, 0.0129], ["N", 0.6647, 0.1667, 0.0128], ["N", 0.8355, 0.5008, 0.0136], ["N", 0.0024, 0.835, 0.014], ["N", 0.9996, 0.3353, 0.0139], ["Ga", 0.1668, 0.6665, 0.0539], ["Ga", 0.3341, 0.0014, 0.0532], ["Ga", 0.1677, 0.1682, 0.0537], ["Ga", 0.3333, 0.5003, 0.0538], ["Ga", 0.4998, 0.8335, 0.0531], ["Ga", 0.5001, 0.334, 0.0542], ["Ga", 0.664, 0.6672, 0.0549], ["Ga", 0.8345, 0.0011, 0.0535], ["Ga", 0.6661, 0.1658, 0.0535], ["Ga", 0.8339, 0.4977, 0.0549], ["Ga", 0.0028, 0.8361, 0.055], ["Ga", 0.9999, 0.3331, 0.054], ["N", 0.0, 0.5, 0.0676], ["N", 0.1667, 0.8333, 0.0676], ["N", 0.0, 0.0, 0.0676], ["N", 0.1667, 0.3333, 0.0676], ["N", 0.3333, 0.6667, 0.0676], ["N", 0.3333, 0.1667, 0.0676], ["N", 0.5, 0.5, 0.0676], ["N", 0.6667, 0.8333, 0.0676], ["N", 0.5, 0.0, 0.0676], ["N", 0.6667, 0.3333, 0.0676], ["N", 0.8333, 0.6667, 0.0676], ["N", 0.8333, 0.1667, 0.0676], ["Ga", 0.0, 0.5, 0.1084], ["Ga", 0.1667, 0.8333, 0.1084], ["Ga", 0.0, 0.0, 0.1084], ["Ga", 0.1667, 0.3333, 0.1084], ["Ga", 0.3333, 0.6667, 0.1084], ["Ga", 0.3333, 0.1667, 0.1084], ["Ga", 0.5, 0.5, 0.1084], ["Ga", 0.6667, 0.8333, 0.1084], ["Ga", 0.5, 0.0, 0.1084], ["Ga", 0.6667, 0.3333, 0.1084], ["Ga", 0.8333, 0.6667, 0.1084], ["Ga", 0.8333, 0.1667, 0.1084], ["N", 0.1667, 0.6667, 0.1218], ["N", 0.3333, 1.0, 0.1218], ["N", 0.1667, 0.1667, 0.1218], ["N", 0.3333, 0.5, 0.1218], ["N", 0.5, 0.8333, 0.1218], ["N", 0.5, 0.3333, 0.1218], ["N", 0.6667, 0.6667, 0.1218], ["N", 0.8333, 1.0, 0.1218], ["N", 0.6667, 0.1667, 0.1218], ["N", 0.8333, 0.5, 0.1218], ["N", 0.0, 0.8333, 0.1218], ["N", 1.0, 0.3333, 0.1218], ["Ga", 0.1667, 0.6667, 0.1626], ["Ga", 0.3333, 1.0, 0.1626], ["Ga", 0.1667, 0.1667, 0.1626], ["Ga", 0.3333, 0.5, 0.1626], ["Ga", 0.5, 0.8333, 0.1626], ["Ga", 0.5, 0.3333, 0.1626], ["Ga", 0.6667, 0.6667, 0.1626], ["Ga", 0.8333, 1.0, 0.1626], ["Ga", 0.6667, 0.1667, 0.1626], ["Ga", 0.8333, 0.5, 0.1626], ["Ga", 0.0, 0.8333, 0.1626], ["Ga", 1.0, 0.3333, 0.1626], ["N", 0.0, 0.5, 0.176], ["N", 0.1667, 0.8333, 0.176], ["N", 0.0, 0.0, 0.176], ["N", 0.1667, 0.3333, 0.176], ["N", 0.3333, 0.6667, 0.176], ["N", 0.3333, 0.1667, 0.176], ["N", 0.5, 0.5, 0.176], ["N", 0.6667, 0.8333, 0.176], ["N", 0.5, 0.0, 0.176], ["N", 0.6667, 0.3333, 0.176], ["N", 0.8333, 0.6667, 0.176], ["N", 0.8333, 0.1667, 0.176], ["Ga", 0.0, 0.5, 0.2168], ["Ga", 0.1667, 0.8333, 0.2168], ["Ga", 0.0, 0.0, 0.2168], ["Ga", 0.1667, 0.3333, 0.2168], ["Ga", 0.3333, 0.6667, 0.2168], ["Ga", 0.3333, 0.1667, 0.2168], ["Ga", 0.5, 0.5, 0.2168], ["Ga", 0.6667, 0.8333, 0.2168], ["Ga", 0.5, 0.0, 0.2168], ["Ga", 0.6667, 0.3333, 0.2168], ["Ga", 0.8333, 0.6667, 0.2168], ["Ga", 0.8333, 0.1667, 0.2168], ["N", 0.1667, 0.6667, 0.2302], ["N", 0.3333, 1.0, 0.2302], ["N", 0.1667, 0.1667, 0.2302], ["N", 0.3333, 0.5, 0.2302], ["N", 0.5, 0.8333, 0.2302], ["N", 0.5, 0.3333, 0.2302], ["N", 0.6667, 0.6667, 0.2302], ["N", 0.8333, 1.0, 0.2302], ["N", 0.6667, 0.1667, 0.2302], ["N", 0.8333, 0.5, 0.2302], ["N", 0.0, 0.8333, 0.2302], ["N", 1.0, 0.3333, 0.2302], ["H", 0.3333, 1.0, 0.2515], ["H", 0.1667, 0.1667, 0.2515], ["H", 0.3333, 0.5, 0.2515], ["H", 0.5, 0.8333, 0.2515], ["H", 0.6667, 0.6667, 0.2515], ["H", 0.6667, 0.1667, 0.2515], ["H", 0.8333, 0.5, 0.2515], ["H", 0.0, 0.8333, 0.2515], ["H", 1.0, 0.3333, 0.2515], ["O", 0.2603, 0.3811, 0.8131], ["O", 0.1515, 0.8556, 0.9004], ["O", 0.1068, 0.5413, 0.7417], ["La", 0.5111, 0.363, 0.6511], ["O", 0.8199, 0.6152, 0.7257], ["O", 0.9345, 0.3114, 0.7909], ["O", 0.3065, 0.329, 0.6701], ["O", 0.3084, 0.6517, 0.9611], ["O", 0.9636, 0.5241, 0.6824], ["O", 0.8105, 0.6886, 0.8596], ["Nb", 0.6264, 0.0229, 0.873], ["La", 0.5597, 0.8722, 0.6642], ["O", 0.6938, 0.6216, 0.6696], ["O", 0.8486, 0.6646, 0.6217], ["La", 0.6358, 0.6504, 0.8889], ["O", 0.4414, 0.395, 0.9038], ["La", 0.432, 0.6421, 0.8158], ["La", 0.2515, 0.4715, 0.646], ["O", 0.3945, 0.5908, 0.7628], ["O", 0.8629, 0.8463, 0.9084], ["O", 0.9807, 0.9471, 0.6234], ["O", 0.2084, 0.9082, 0.7477], ["La", 0.2414, 0.7115, 0.877], ["O", 0.8297, 0.1736, 0.9615], ["Nb", 0.054, 0.4222, 0.707], ["La", 0.1299, 0.1195, 0.6567], ["O", 0.7127, 0.5118, 0.9184], ["O", 0.0358, 0.9994, 0.9619], ["O", 0.3724, 0.2195, 0.9611], ["La", 0.5309, 0.2709, 0.8662], ["O", 0.9963, 0.498, 0.9607], ["O", 0.2298, 0.1786, 0.7668], ["La", 0.868, 0.452, 0.7631], ["O", 0.1158, 0.4874, 0.8566], ["O", 0.3567, 0.8669, 0.6832], ["La", 0.8821, 0.0784, 0.711], ["O", 0.8399, 0.9305, 0.6718], ["O", 0.0141, 0.2945, 0.675], ["La", 0.6707, 0.0189, 0.7868], ["O", 0.1181, 0.1444, 0.8645], ["La", 0.7795, 0.2916, 0.9267], ["O", 0.689, 0.3773, 0.6838], ["La", 0.9654, 0.6941, 0.9329], ["O", 0.7141, 0.0548, 0.8375], ["Nb", 0.5338, 0.3817, 0.937], ["O", 0.4759, 0.9792, 0.9595], ["La", 0.9164, 0.0603, 0.934], ["O", 0.6902, 0.3919, 0.8252], ["O", 0.0539, 0.888, 0.8206], ["Nb", 0.8254, 0.583, 0.6891], ["O", 0.055, 0.5727, 0.9114], ["O", 0.0965, 0.2985, 0.7261], ["La", 0.3136, 0.0201, 0.9359], ["O", 0.6932, 0.8503, 0.9607], ["O", 0.5426, 0.7813, 0.7096], ["La", 0.3431, 0.755, 0.7294], ["O", 0.3215, 0.15, 0.6272], ["O", 0.3031, 0.5829, 0.909], ["O", 0.1137, 0.2678, 0.6221], ["O", 0.3386, 0.717, 0.6265], ["La", 0.5097, 0.8144, 0.9366], ["La", 0.1656, 0.1399, 0.8176], ["La", 0.2377, 0.3846, 0.8759], ["O", 0.7106, 0.052, 0.9096], ["O", 0.5208, 0.5117, 0.9614], ["O", 0.4461, 0.8829, 0.772], ["O", 0.0295, 0.498, 0.6258], ["O", 0.3808, 0.1731, 0.826], ["O", 0.2175, 0.5741, 0.6883], ["La", 0.8242, 0.2961, 0.6499], ["O", 0.5267, 0.2172, 0.9169], ["La", 0.8951, 0.3648, 0.8365], ["O", 0.9665, 0.7607, 0.6715], ["La", 0.6076, 0.1812, 0.7157], ["O", 0.6421, 0.2234, 0.7641], ["O", 0.3949, 0.1764, 0.7184], ["La", 0.0117, 0.901, 0.8718], ["O", 0.5404, 0.8237, 0.8814], ["Nb", 0.1466, 0.4895, 0.9367], ["O", 0.1538, 0.8227, 0.9616], ["O", 0.4797, 0.5427, 0.853], ["La", 0.1562, 0.7193, 0.6581], ["La", 0.2017, 0.8175, 0.7975], ["O", 0.0876, 0.0428, 0.7089], ["O", 0.6951, 0.0951, 0.6822], ["La", 0.8063, 0.6656, 0.8134], ["Nb", 0.2234, 0.073, 0.7349], ["O", 0.6705, 0.3295, 0.6227], ["O", 0.4611, 0.4988, 0.6234], ["O", 0.6722, 0.5268, 0.7744], ["O", 0.6582, 0.7725, 0.7964], ["O", 0.7282, 0.2487, 0.8745], ["O", 0.4586, 0.0216, 0.8726], ["O", 0.0518, 0.324, 0.9139], ["O", 0.3044, 0.753, 0.8292], ["La", 0.6326, 0.7043, 0.749], ["La", 0.5184, 0.3082, 0.789], ["O", 0.8599, 0.3154, 0.7209], ["O", 0.1606, 0.3645, 0.9626], ["O", 0.9825, 0.6097, 0.799], ["O", 0.6787, 0.7999, 0.6253], ["Nb", 0.8242, 0.792, 0.6454], ["La", 0.1717, 0.3908, 0.7703], ["O", 0.6716, 0.3556, 0.9624], ["O", 0.7689, 0.9671, 0.7498], ["O", 0.6805, 0.0664, 0.6161]]}, "definitions": "The barrier for holes is the channel's valence edge less the insulator's, and that for electrons is the insulator's conduction edge less the channel's. By our own rule, the glass's valence edge passes over one filled level for every 20 anions, which in oxides usually puts it 0.2 to 0.7 eV under the highest, and with nitrogen can put it further. Its conduction edge passes over up to as many empty levels that are spread over fewer than ten atoms.", "run_times": ["r²SCAN and HSE06 on the channel's crystal (4 atoms): 11 s on 16 vCPUs (Intel Xeon).", "melt, quench and vibrations of the glass with PET-MAD, 6 runs (92 atoms): 1,123 to 1,785 s each on 4 vCPUs (AMD EPYC, Intel Xeon).", "r²SCAN relaxation of the glass in the DFT code, 6 runs (92 atoms): 192 to 1,268 s each on 16 vCPUs (AMD EPYC, Intel Xeon).", "levels of the glass in the DFT code, once with HSE06 and twice with dielectric-dependent PBE0, 6 runs (92 atoms): 231 to 415 s each on 16 vCPUs (AMD EPYC, Intel Xeon).", "melt and quench of the insulator on the channel with PET-MAD, 10 runs (274 atoms): 575 to 4,287 s each on 16 vCPUs (AMD EPYC, Intel Xeon).", "r²SCAN relaxation of the stack in the DFT code, 10 runs (364 atoms): 432 to 1,181 s each on 16 vCPUs (AMD EPYC, Intel Xeon)."]}